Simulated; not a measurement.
{"formula": "Ba2Sc2O5", "space_group": "Ima2", "property": "second-order optical susceptibility", "method": {"name": "r²SCAN perturbation theory to third order, for the electrons at low frequency with the ions held", "program": "The DFT code, with our own scripts for the figures over directions", "known_error": "In our tests on 17 crystals with gaps over 1.5 eV in r²SCAN, a main entry was typically 15% from the one measured with infrared light and at worst 3 times it, in NaNO₂, and small entries were far rougher."}, "notes": ["The response has local fields but no excitons, and keeps r²SCAN's own gap, which is about 3.2 eV on its k-mesh, though a mesh can miss the band edges.", "d is half of χ⁽²⁾, in Voigt's notation with x, y and z along a, b and c. Symmetry, and Kleinman's at low frequency, gives the entries that aren't listed, and all change sign in the inverted crystal.", "A powder's d is Kurtz and Perry's root mean square over orientations, which ignores phase matching. The largest d is a size, without its sign.", "Miller's ratio is the powder's d over the cube of the mean linear susceptibility.", "The remaining notes are on the crystal's structure and ground state.", "The gap in r²SCAN is typically 20 to 30% too narrow, by our tests."], "caution": "The crystal's structure or ground state is in some doubt; see the notes after the results.", "values": {"powder_d_pm_per_V": 2.03, "largest_d_with_pump_and_harmonic_polarised_alike_pm_per_V": 3.05, "light_polarised_for_that_d": "along c", "d_pm_per_V": {"d33": 3.05, "d31": -2.17, "d32": -1.89}, "refractive_indices_for_light_polarised": {"along a": 2.002, "along b": 1.988, "along c": 1.993}, "miller_ratio_pm_per_V": 0.077}, "structure": {"cell": {"a": 16.311, "b": 6.064, "c": 5.935}, "sites": [["Ba", "8c", 0.109, 0.0136, 0], ["Sc", "4a", 0, 0, 0.497], ["Sc", "4b", 0.25, 0.5676, 0.0267], ["O", "4b", 0.25, 0.6573, 0.3466], ["O", "8c", 0.0076, 0.7469, 0.2489], ["O", "8c", 0.1372, 0.0493, 0.4856]], "relaxed_in": "r²SCAN", "starting_structure": "a calculated one from the Alexandria database"}, "ground_state": {"method": "r²SCAN", "program": "dft", "energy_above_hull_meV_per_atom": 33, "magnetic_order": "none"}, "notes_on_the_results": {"notes": ["The remaining notes are on the crystal's structure and ground state.", "Another structure of this formula, one from the Materials Project in space group Pbam, lies 15 meV per atom below the crystal."]}, "run_times": {"this_property": ["r²SCAN DFPT Raman tensors and χ⁽²⁾ with their ground state (18 atoms, 9 k-points, 4×4×4 k-mesh for the density and further k-points of its own for the field's response): 87 s on 16 vCPUs (Intel Xeon)."]}}